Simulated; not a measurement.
{"formula": "AgBiS2", "space_group": "R-3m", "property": "electric field gradients and quadrupole couplings", "method": {"name": "r²SCAN+rVV10", "program": "dft", "known_error": "In our tests on 74 crystals, 83 quadrupole couplings of various elements lay typically 10% from the measured ones, and within 25% four times in five, though small ones can be far off."}, "notes": ["The gradients are for atoms at rest. Vzz is the tensor's principal value of largest size. A coupling is the size of eQVzz/h, for the isotope's tabulated quadrupole moment Q (Stone, IAEA, INDC(NDS)-0833, 2021, and for Bi arXiv:2503.19488). The gradients are calculated with harder PAW data than usual, which can change the gradients at elements other than Bi by about a tenth.", "Spin–orbit coupling is left out, which can move the gradients at and beside Bi. In our tests it moved some heavy elements' by next to nothing, and Bi's in Bi₂Se₃ by over half.", "The remaining notes are on the crystal's structure and ground state.", "A crystal with this formula and space group has been made, but this one began from another, predicted structure, and needn't have the same arrangement of atoms.", "r²SCAN+rVV10 puts Cu's and Ag's filled d levels too high, so such a compound's gap is typically 0.6 to 1.1 eV too narrow, and can close.", "With spin–orbit coupling a gap in r²SCAN+rVV10 is usually too narrow, so it needn't be nearer the real one than the gap without."], "structure": {"cell": {"a": 4.104, "c": 23.031}, "sites": [["Ag", "3a", 0, 0, 0], ["Bi", "3b", 0, 0, 0.5], ["S", "6c", 0, 0, 0.1012]], "relaxed_in": "r²SCAN+rVV10", "starting_structure": "a calculated one from the Alexandria database"}, "values": {"sites": {"Ag": {"Vzz_1e21_V_per_m2": -22.5, "asymmetry": 0.0}, "Bi": {"Vzz_1e21_V_per_m2": 3.43, "asymmetry": 0.0, "Vzz_axis": "along c", "isotope": "209Bi", "quadrupole_coupling_size_MHz": 35.0, "highest_NQR_line_MHz": 5.84}, "S": {"Vzz_1e21_V_per_m2": 3.11, "asymmetry": 0.0, "isotope": "33S", "quadrupole_coupling_size_MHz": 5.22, "highest_NQR_line_MHz": 2.61}}}, "ground_state": {"method": "r²SCAN+rVV10", "program": "dft", "energy_above_hull_meV_per_atom": 101, "magnetic_order": "none"}, "notes_on_the_results": {"notes": ["By Löwdin's projections, Bi's p orbital along the axis of Vzz holds 0.70 electrons, and the two across it 0.71 each on average. These counts move charge from anions to cations, so they compare only between sites with like neighbours, and to about 0.03 electron. In our tests an imbalance of under 0.2 electron followed the gradient poorly.", "The remaining notes are on the crystal's structure and ground state.", "The crystal lies 101 meV per atom above another structure of this formula, one from our own calculations in space group P3_121."]}, "run_times": {"this_property": ["r²SCAN+rVV10 single point with electric field gradients (4 atoms, 392 k-points, 800 eV cutoff): 15 s on 4 vCPUs (AMD EPYC).", "r²SCAN+rVV10 single point (4 atoms, 392 k-points): 8 s on 4 vCPUs (AMD EPYC).", "Together these used 92 vCPU-seconds."]}}